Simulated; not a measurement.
{"material": "amorphous In₅₈Sn₃₃Ga₉ oxide", "family": "amorphous oxide semiconductors", "design": {"base": "In", "second": "Ga", "second_percent": 9, "third": "Sn", "third_percent": 33, "fourth": null, "fourth_percent": 0}, "nominal_atomic_percent": {"Ga": 3.38, "In": 21.76, "O": 62.48, "Sn": 12.38}, "method": "One cell of this glass, which learned potentials quenched from the melt and DFT then relaxed. One cell's values scatter about the glass's. Springs kept the hot anions from pairing. So fast a quench leaves more disorder than a real glass has, and the composition may really crystallise or unmix. VASP then calculated the cells in r²SCAN+rVV10 at one k-point, without spin. A cell counts as relaxed if no force is over 0.15 eV/Å. A learned potential proposes how the ions follow a strain or a field, and directions in which it slides are pinned. That can leave one cell's modulus a fifth too high. The moduli are Voigt's averages, an upper bound. Neighbours are counted within 1.32 times the cation's usual distance to its three nearest anions, and their means are over the cations. The mean bond length averages each kind of bond's median. The formation energy is from the elements' crystals and molecules, whose runs had their own cutoff and k-meshes, with no correction. The electrons' responses are plain r²SCAN's. The spectrum is of independent electrons on a finer mesh, with the empty bands raised by HSE06's shift. Tauc's line is fitted where α is 30,000 to 200,000 per cm, and no gap is given where it ends well below the cells' lowest transitions. The index is at 633 nm, from ε∞ in a finite field, with that spectrum's dispersion.", "check_against_measurements": {"summary": "Against measurements on dense films and bulk glasses of oxides and oxynitrides, this method's mean error, and its root-mean-square error in a change, were: density 1% low and 5% (45 cases); Young's modulus 18% low and 21% (29 cases); index 1% high and 3% (34 cases); dielectric constant κ 3% low and 37% (76 cases); Tauc gap 13% low and 23% (31 cases, and 1 with no value). Over amorphous materials of all sorts, they were 1% high and 2% for 50 bond lengths, and 1% high and 13% for 53 coordination numbers. No formation energy or thermal conductivity was compared.", "properties": {"density": {"bar": "met", "least_change_taken_as_resolved": "12%"}, "Young's modulus": {"bar": "missed, with an error in a change of 21% (23% among films), against a bar of 11% and 64% for predicting no change", "least_change_taken_as_resolved": "26%"}, "refractive index": {"bar": "missed, with an error in a change of 4.1% among films, against a bar of 3.5% and 19% for predicting no change", "least_change_taken_as_resolved": "7%"}, "dielectric constant κ": {"bar": "missed, with an error in a change of 37% (45% among films), against a bar of 15% and 90% for predicting no change", "least_change_taken_as_resolved": "57%"}, "mean bond length": {"bar": "missed, with an error in a change of 2.7% among films, against a bar of 2% and 22% for predicting no change", "least_change_taken_as_resolved": "4%"}, "mean coordination number": {"bar": "missed, with an error in a change of 13% (15% among films), against a bar of 10% and 69% for predicting no change", "least_change_taken_as_resolved": "17%"}}}, "atoms_in_the_cell": {"Ga": 3, "In": 21, "O": 60, "Sn": 12}, "density_g_per_cm3": 6.597, "youngs_modulus_gpa": 109.754, "mean_coordination": 5.528, "mean_bond_length_angstrom": 2.106, "formation_energy_ev_per_atom": -1.788, "bulk_modulus_gpa": 120.64, "shear_modulus_gpa": 40.699, "failures": [], "structure_from_the_learned_potential": {"cubic_cell_side_angstrom": 10.814, "positions_angstrom": {"Ga": [[8.331, 3.869, 1.347], [2.647, 5.105, 10.482], [3.554, 9.242, 3.78]], "In": [[7.353, 2.856, 7.195], [1.892, 0.772, 8.684], [2.462, 1.951, 0.883], [7.418, 8.168, 6.364], [6.011, 7.481, 3.253], [9.387, 0.342, 6.323], [4.006, 2.774, 5.587], [6.501, 5.229, 5.279], [10.415, 3.587, 9.61], [10.043, 9.184, 8.769], [10.274, 6.425, 6.485], [5.034, 7.501, 0.179], [3.779, 4.974, 2.785], [5.134, 10.381, 0.959], [2.716, 8.002, 8.665], [4.904, 10.696, 8.115], [5.155, 5.468, 8.126], [1.727, 9.145, 0.925], [9.66, 9.103, 3.619], [0.356, 6.007, 3.305], [1.533, 9.328, 6.065]], "O": [[4.907, 1.014, 6.09], [5.883, 0.534, 3.019], [0.016, 10.386, 4.916], [2.178, 5.33, 3.977], [2.914, 9.843, 7.718], [4.009, 6.955, 7.311], [1.106, 7.064, 1.605], [6.416, 1.515, 8.799], [9.335, 8.081, 7.156], [8.157, 4.134, 5.667], [2.134, 0.105, 10.658], [0.458, 2.252, 0.301], [5.48, 3.908, 6.602], [0.789, 8.269, 9.948], [8.493, 10.477, 8.117], [8.999, 5.082, 0.031], [4.717, 6.097, 4.596], [7.723, 3.09, 2.986], [10.456, 1.926, 3.195], [5.036, 6.299, 1.873], [0.39, 10.514, 7.584], [3.856, 1.57, 8.914], [0.663, 10.414, 2.261], [2.708, 1.764, 2.855], [6.102, 9.647, 6.822], [7.028, 10.547, 10.741], [9.698, 4.609, 2.702], [7.643, 1.414, 5.665], [8.105, 9.705, 4.998], [4.558, 9.325, 9.959], [8.674, 2.144, 0.533], [1.105, 2.762, 8.338], [8.746, 10.457, 2.272], [7.027, 6.277, 7.221], [3.596, 9.198, 1.923], [4.709, 1.655, 0.753], [9.038, 2.398, 8.534], [9.68, 10.468, 10.573], [2.729, 4.457, 6.514], [4.01, 4.314, 9.453], [8.89, 7.672, 9.971], [5.3, 9.116, 4.286], [10.198, 2.264, 5.842], [0.822, 5.235, 10.201], [6.431, 8.573, 1.468], [10.79, 4.75, 5.336], [9.683, 5.269, 8.215], [9.395, 7.825, 1.721], [4.93, 3.477, 3.744], [2.531, 7.978, 4.648], [3.174, 6.852, 10.315], [6.386, 3.593, 0.816], [6.787, 4.105, 8.908], [7.475, 6.936, 4.544], [2.691, 10.512, 4.712], [2.042, 2.044, 5.514], [2.942, 4.044, 1.111], [10.453, 7.449, 4.567], [1.397, 7.296, 6.969], [6.226, 6.563, 9.682]], "Sn": [[2.949, 6.316, 5.678], [1.312, 0.913, 3.928], [0.971, 3.392, 6.464], [5.298, 2.833, 9.904], [10.114, 0.953, 1.411], [8.205, 0.949, 9.634], [7.972, 5.861, 9.085], [6.29, 10.787, 5.056], [5.906, 2.391, 2.393], [9.337, 3.307, 4.29], [10.49, 6.744, 0.209], [8.246, 9.164, 0.759]]}}, "structure_relaxed_by_dft": {"cubic_cell_side_angstrom": 10.8, "positions_angstrom": {"Ga": [[8.313, 3.862, 1.341], [2.642, 5.096, 10.467], [3.549, 9.255, 3.782]], "In": [[7.345, 2.86, 7.188], [1.89, 0.766, 8.672], [2.464, 1.941, 0.871], [7.409, 8.158, 6.356], [5.996, 7.47, 3.248], [9.378, 0.351, 6.322], [3.999, 2.777, 5.593], [6.491, 5.216, 5.256], [10.394, 3.572, 9.597], [10.031, 9.163, 8.76], [10.25, 6.408, 6.468], [5.03, 7.491, 0.182], [3.766, 4.968, 2.783], [5.139, 10.372, 0.967], [2.702, 7.992, 8.652], [4.897, 10.679, 8.115], [5.15, 5.47, 8.107], [1.728, 9.123, 0.927], [9.639, 9.093, 3.624], [0.354, 5.998, 3.297], [1.511, 9.314, 6.054]], "O": [[4.906, 1.023, 6.098], [5.871, 0.535, 3.023], [0.012, 10.378, 4.904], [2.172, 5.32, 3.979], [2.906, 9.833, 7.703], [4.0, 6.957, 7.303], [1.124, 7.038, 1.599], [6.403, 1.509, 8.794], [9.322, 8.063, 7.151], [8.155, 4.136, 5.656], [2.114, 0.094, 10.643], [0.458, 2.251, 0.299], [5.473, 3.908, 6.596], [0.786, 8.243, 9.934], [8.469, 10.442, 8.101], [8.983, 5.08, 0.025], [4.709, 6.1, 4.594], [7.719, 3.054, 2.988], [10.445, 1.929, 3.184], [5.034, 6.276, 1.863], [0.379, 10.506, 7.577], [3.846, 1.584, 8.908], [0.674, 10.405, 2.258], [2.709, 1.773, 2.849], [6.075, 9.62, 6.815], [7.019, 10.526, 10.726], [9.674, 4.607, 2.682], [7.63, 1.419, 5.661], [8.094, 9.697, 4.995], [4.558, 9.319, 9.954], [8.66, 2.136, 0.517], [1.104, 2.754, 8.331], [8.736, 10.443, 2.263], [7.031, 6.26, 7.203], [3.597, 9.19, 1.919], [4.709, 1.655, 0.759], [9.038, 2.37, 8.506], [9.675, 10.448, 10.554], [2.716, 4.468, 6.522], [4.009, 4.313, 9.438], [8.871, 7.66, 9.959], [5.3, 9.113, 4.278], [10.191, 2.259, 5.823], [0.817, 5.222, 10.179], [6.433, 8.557, 1.475], [10.772, 4.738, 5.31], [9.669, 5.245, 8.193], [9.404, 7.816, 1.721], [4.937, 3.486, 3.754], [2.52, 7.978, 4.636], [3.172, 6.848, 10.3], [6.378, 3.599, 0.82], [6.791, 4.096, 8.908], [7.472, 6.928, 4.528], [2.689, 10.52, 4.726], [2.037, 2.059, 5.509], [2.937, 4.028, 1.113], [10.442, 7.44, 4.563], [1.386, 7.279, 6.964], [6.218, 6.565, 9.662]], "Sn": [[2.944, 6.319, 5.67], [1.312, 0.925, 3.925], [0.963, 3.397, 6.465], [5.294, 2.835, 9.896], [10.106, 0.947, 1.404], [8.192, 0.933, 9.613], [7.963, 5.854, 9.071], [6.28, 10.775, 5.059], [5.894, 2.393, 2.398], [9.326, 3.304, 4.278], [10.479, 6.726, 0.209], [8.239, 9.141, 0.757]]}}, "run_times": ["melt and quench on the learned potential PET-MAD-S 1.6 (with VASP's single points, to correct its pressure), 6 runs (96 to 104 atoms): 2,476 to 6,071 s each on 16 vCPUs (AMD EPYC, Intel Xeon).", "r²SCAN+rVV10 relaxation in VASP, 6 runs (96 to 104 atoms): 1,772 to 8,524 s each on 16 vCPUs (AMD EPYC, Intel Xeon).", "r²SCAN response to a field in VASP, 4 runs (96 to 101 atoms): 1,640 to 2,693 s each on 16 vCPUs (AMD EPYC, Intel Xeon).", "r²SCAN+rVV10 force constants in VASP, 4 runs (96 to 101 atoms): 1,190 to 1,530 s each on 16 vCPUs (AMD EPYC, Intel Xeon).", "r²SCAN+rVV10 elastic constants in VASP, 6 runs (96 to 104 atoms): 2,059 to 4,566 s each on 16 vCPUs (AMD EPYC, Intel Xeon).", "HSE06 levels in VASP, 4 runs (96 to 101 atoms): 224 to 324 s each on 16 vCPUs (AMD EPYC, Intel Xeon).", "r²SCAN optical spectrum in VASP, 4 runs (96 to 101 atoms): 1,308 to 2,853 s each on 16 vCPUs (AMD EPYC, Intel Xeon)."]}